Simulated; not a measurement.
{"formula": "WTeSe3I", "space_group": "P-1", "property": "orbital make-up of the electronic states", "method": {"name": "r²SCAN+rVV10, with Löwdin's projections of the states", "program": "our DFT code", "known_error": "In our tests on 61 crystals, our DFT code and VASP agreed within 0.05 eV on a centre and 1 point on a share nine times in ten, but another choice of orbitals often changes a share by 10 to 60% of itself, and typically moves a centre by 0.1 eV, or by 0.3 for an early metal's d and 0.7 for a metal's p."}, "notes": ["Our DFT code projects the states on free atoms' orbitals, made orthogonal by Löwdin's method, and our own script averages over energy, so counts and shares are approximate.", "A shell's centre is the mean energy of the middle 80% of its filled states, over all its element's atoms, and its marks are the means around their 10% and 90% points. Its count includes its share of the bonds, so a formally empty shell has one too.", "Energies are from the valence-band top, and states are counted down to −17 eV. A shell may have gaps between its marks, so its centre is a mean and needn't be a level. Weight in a distant band can pull a mark far out, and the centre too.", "The shares of the highest filled and the lowest empty state are means over any states that are degenerate with them. Those within 0.3 eV can differ, since a flatter band nearby can outweigh that state.", "The rest of the states lies in shells that aren't named, such as most elements' outer s, or in no orbital, as between the atoms. Most metals' empty p shells aren't projected on, so their neighbours' counts and shares take in part of that weight.", "These states are calculated without spin–orbit coupling, which would split I 5p, Se 4p, Te 5p and W 5d.", "The remaining notes are on the crystal's structure and ground state.", "Without spin–orbit coupling, a narrow gap in r²SCAN+rVV10 of a compound of Sb, Te, Hg or Tl can be too wide as well as too narrow."], "values": {"filled_shells": {"W 5d": {"electrons_per_atom": 5.0, "centre_eV": null, "lower_mark_eV": null, "upper_mark_eV": -0.7}, "Te 5s": {"electrons_per_atom": 1.9, "centre_eV": -11.02, "lower_mark_eV": -14.3, "upper_mark_eV": -6.1}, "Te 5p": {"electrons_per_atom": 3.8, "centre_eV": -3.12, "lower_mark_eV": null, "upper_mark_eV": -0.9}, "Se 4p": {"electrons_per_atom": 4.1, "centre_eV": -3.5, "lower_mark_eV": null, "upper_mark_eV": -1.1}, "I 5p": {"electrons_per_atom": 5.3, "centre_eV": -1.62, "lower_mark_eV": -4.0, "upper_mark_eV": -0.7}}, "shares_within_0.3_eV_of_the_valence_band_top_percent": {"Se 4p": 36, "W 5d": 32, "Te 5p": 19, "I 5p": 12, "the rest": 2}, "shares_within_0.3_eV_of_the_conduction_band_bottom_percent": {"Se 4p": 48, "Te 5p": 23, "W 5d": 17, "I 5p": 7, "the rest": 5}, "shares_of_the_highest_filled_state_percent": {"Se 4p": 35, "W 5d": 30, "Te 5p": 20, "I 5p": 13, "the rest": 2}, "shares_of_the_lowest_empty_state_percent": {"Se 4p": 47, "Te 5p": 25, "W 5d": 18, "I 5p": 4, "the rest": 5}}, "structure": {"cell": {"a": 6.498, "b": 7.234, "c": 8.454, "alpha": 112.52, "beta": 103.14, "gamma": 101.26}, "sites": [["W", "2i", 0.2182, 0.0005, 0.4993], ["Te", "2i", 0.3884, 0.8815, 0.2053], ["Se", "2i", 0.0134, 0.8351, 0.6612], ["Se", "2i", 0.122, 0.3289, 0.6731], ["Se", "2i", 0.4542, 0.7494, 0.5334], ["I", "2i", 0.2411, 0.3672, 0.0564]], "relaxed_in": "r²SCAN+rVV10", "starting_structure": "a calculated one from the Open Quantum Materials Database"}, "ground_state": {"method": "r²SCAN+rVV10", "program": "our DFT code", "energy_above_hull_meV_per_atom": 47, "magnetic_order": "none"}, "notes_on_the_results": {"notes": ["Part of W 5d lies far down, among the s bands, which pull its lower mark down to −8.3 eV, and can pull its centre too, which comes out at −2.96 eV, so neither is given as a value.", "Part of Te 5p lies far down, among the s bands, which pull its lower mark down to −6.5 eV, so that isn't given as a value.", "Part of Se 4p lies far down, among the s bands, which pull its lower mark down to −6.3 eV, so that isn't given as a value."]}, "run_times": {"this_property": ["Our DFT code, r²SCAN+rVV10 single point with density of states (12 atoms, 100 k-points, 648-point k-mesh for the density of states): 1.8 min on 16 vCPUs (Intel Xeon)."]}}